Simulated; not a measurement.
{"formula": "Na3PaF7", "space_group": "Cm", "property": "Bader charges", "method": {"name": "r²SCAN, with Bader's analysis of the density", "program": "our DFT code", "known_error": "In our tests on over 100 crystals, our DFT code's and VASP's mean charges of an element differed by 0.01 e in the median, and by about 0.3 e at most, in perchlorates, where our DFT code's match a calculation with all the electrons."}, "notes": ["A Bader charge is not an oxidation state: in a salt it's usually smaller, and in an alloy it also counts how the atoms share the space.", "Our own script averages the atoms' charges, and gives any maximum of the density on a bond between two like atoms of a non-metal or metalloid to those atoms.", "The values leave out spin–orbit coupling.", "The remaining notes are on the crystal's structure and ground state.", "Few compounds of Pa have been made, so a missing competing phase is likelier than usual.", "A partly filled 5f shell has several states in r²SCAN, and a calculation can end in one that is up to 0.1 eV per atom above the lowest, with another gap and another ranking of the magnetic orders.", "r²SCAN puts the filled 5f levels of protactinium too high and the empty ones too low, so the real gap may be much wider than r²SCAN's, as it was by 1.5 to 2 eV in our tests of three dioxides.", "With spin–orbit coupling a gap in r²SCAN is usually too narrow, so it needn't be nearer the real one than the gap without.", "r²SCAN can choose the wrong magnetic order, or give one to a crystal that really has none."], "caution": "The crystal's structure or ground state is in some doubt; see the notes after the results.", "values": {"mean_charges_e": {"Na": 0.91, "Pa": 2.9, "F": -0.81}, "mean_basin_volumes_Å3": {"Na": 8.7, "Pa": 17.7, "F": 16.8}}, "structure": {"cell": {"a": 7.798, "b": 7.989, "c": 6.58, "beta": 125.06}, "sites": [["Na", "2a", 0, 0, 0], ["Na", "4b", 0.025, 0.2707, 0.5835], ["Pa", "2a", 0.4822, 0, 0.0488], ["F", "2a", 0.1233, 0, 0.7599], ["F", "2a", 0.3583, 0, 0.2868], ["F", "2a", 0.6652, 0, 0.8818], ["F", "4b", 0.1759, 0.3055, 0.3279], ["F", "4b", 0.39, 0.241, 0.8287]], "relaxed_in": "r²SCAN", "starting_structure": "a calculated one from the Alexandria database"}, "ground_state": {"method": "r²SCAN", "program": "our DFT code", "energy_above_hull_meV_per_atom": 40, "magnetic_order": "ferromagnetic", "kind_of_order_is_decided_in_this_method": false}, "notes_on_the_results": {"notes": ["The basins leave out 4% of the cell, where the density is under 0.001 electrons per bohr³.", "The remaining notes are on the crystal's structure and ground state.", "The ground state's moments on protactinium are the spins alone, without the orbital moments that spin–orbit coupling brings. The real moments on protactinium, and their order, may be quite different, or they may vanish.", "The magnetic order is undecided, since the lowest states are too close to rank with confidence."]}, "run_times": {"this_property": ["Our DFT code, r²SCAN single point with Bader charges (11 atoms, 252 k-points, spin-polarised): 37 s on 16 vCPUs (Intel Xeon)."]}}